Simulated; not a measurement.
{"formula": "Rb3Ce3TiTe8", "space_group": "R-3m", "property": "magnetic ground state among collinear orders", "method": {"name": "r²SCAN+rVV10", "program": "dft", "known_error": "On compounds of Ce, Yb and the actinides in our tests, it told rightly whether a magnet has a net moment or is an antiferromagnet in 29 of 41, and gave moments to 30 of 43 that have no magnetic order. Its competing phases and elements may have used any of our builds. Put on one zero, their energies agreed within 0.13 meV per atom in nine of ten, but about one magnetic run in fifty ended in another state."}, "notes": ["The moments are spins alone, and a site's is that within a sphere whose radius is about 0.4 of its atom's shortest bond.", "The values with spin–orbit coupling rest on a further run, with no atom moved and the spins started along c. All the others leave it out. A small change in Ce's spin doesn't show that the coupling matters little.", "r²SCAN leaves the 4f electron of trivalent Ce at the Fermi level, which can make an insulator a metal. A partly filled 4f shell has several states in r²SCAN, and a calculation can end in one that is up to 0.1 eV per atom above the lowest.", "Beside the open 4f shell of trivalent Ce, Eu or Yb, the gap in r²SCAN+rVV10 usually opens at the 4f levels, and was 4 to 8 times too narrow in our tests on five oxides.", "The moment on Ce is the spin alone, without the orbital moment, which opposes the spin and is usually larger."], "caution": "Some of these results are doubtful; see the notes after them.", "structure": {"cell": {"a": 9.01, "c": 25.835}, "sites": [["Rb", "9d", 0.5, 0, 0.5], ["Ce", "9e", 0.5, 0, 0], ["Ti", "3a", 0, 0, 0], ["Te", "6c", 0, 0, 0.263], ["Te", "18h", 0.15, 0.85, 0.0637]], "relaxed_in": "r²SCAN+rVV10", "starting_structure": "a calculated one from the Alexandria database"}, "values": {"magnetic_order": "antiferromagnetic", "kind_of_order_is_decided_in_this_method": false, "net_moment_μB_per_formula_unit": 0.0, "site_moments_μB": {"Ce": [1.04, -1.04]}, "with_spin_orbit": {"sizes_of_spin_moments_μB": {"Ce": 1.03}}, "without_it_on_the_same_k_points": {"sizes_of_spin_moments_μB": {"Ce": 1.04}}, "list_of_orders": [{"order": "the ground state's order (spins opposed in 2/3 of the Ce–Ce pairs at 4.51 Å and 1/3 at 9.00 Å)", "energy_meV_per_magnetic_atom": -0.9}, {"order": "spins opposed in none of the Ce–Ce pairs at 4.51 Å and all at 9.00 Å", "energy_meV_per_magnetic_atom": 0.0}, {"order": "parallel spins", "energy_meV_per_magnetic_atom": 0}, {"order": "spins opposed in 2/3 of the Ce–Ce pairs at 4.51 Å and 2/3 at 9.00 Å", "energy_meV_per_magnetic_atom": 0.1}]}, "ground_state": {"method": "r²SCAN+rVV10", "program": "dft", "energy_above_hull_meV_per_atom": 79}, "notes_on_the_results": {"notes": ["By their coarse meshes of k-points, the list's energies can be several meV off.", "The magnetic order is undecided, since the lowest states are too close to rank with confidence. One of them has a net moment of 1.0 μB per formula unit, and the values are for another. Spins are opposed in 2/3 of the Ce–Ce pairs at 4.51 Å. The spins form (110) layers 2.3 Å apart, two up and two down.", "This is the lowest state found from five collinear starts. The list's distances and energies, per Ce, are from rougher runs with fewer k-points, on the structure relaxed from parallel spins. With the full k-points, and relaxed only where that promised a gain, this state lies 0.9 meV per Ce below parallel spins. Relaxing this order promised next to no gain, so its structure is the one to which the parallel start relaxed. The list leaves out the state without moments, which lies at +584.", "The ground state's band edges weren't searched for again with spin–orbit coupling, so its gap with that may be too wide."]}}